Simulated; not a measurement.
{"formula": "Ba4BiTe2Br", "space_group": "I4/mmm", "property": "electric field gradients and quadrupole couplings", "method": {"name": "r²SCAN+rVV10", "program": "dft", "known_error": "In our tests on 74 crystals, 83 quadrupole couplings of various elements lay typically 10% from the measured ones, and within 25% four times in five, though small ones can be far off."}, "notes": ["The gradients are for atoms at rest. Vzz is the tensor's principal value of largest size. A coupling is the size of eQVzz/h, for the isotope's tabulated quadrupole moment Q (Stone, IAEA, INDC(NDS)-0833, 2021, and for Bi arXiv:2503.19488). A site's number counts its element's sites in the structure's order. The gradients are calculated with harder PAW data than usual, which can change the gradients at elements other than Bi by about a tenth.", "Spin–orbit coupling is left out, which can move the gradients at and beside Bi and Te. In our tests it moved some heavy elements' by next to nothing, and Bi's in Bi₂Se₃ by over half.", "The remaining notes are on the crystal's structure and ground state.", "The ground state's two gaps alone don't show whether spin–orbit coupling has inverted the bands.", "Without spin–orbit coupling, the gap in r²SCAN+rVV10 of a compound of Pb, Bi or Po can be far wider than the real one, as it is in PbTe and Bi₂Te₃.", "With spin–orbit coupling a gap in r²SCAN+rVV10 is usually too narrow, unless the bands are inverted, so it needn't be nearer the real one than the gap without."], "values": {"sites": {"Ba1": {"Vzz_1e21_V_per_m2": 13.5, "asymmetry": 0.64, "isotope": "137Ba", "quadrupole_coupling_size_MHz": 77.3, "highest_NQR_line_MHz": 41.2}, "Ba2": {"Vzz_1e21_V_per_m2": 4.22, "asymmetry": 0.0, "isotope": "137Ba", "quadrupole_coupling_size_MHz": 24.1, "highest_NQR_line_MHz": 12.0}, "Bi": {"Vzz_1e21_V_per_m2": -9.28, "asymmetry": 0.0, "Vzz_axis": "along c (towards a neighbouring Ba)", "isotope": "209Bi", "quadrupole_coupling_size_MHz": 94.7, "highest_NQR_line_MHz": 15.8}, "Te": {"Vzz_1e21_V_per_m2": 0.93, "asymmetry": 0.0}, "Br": {"Vzz_1e21_V_per_m2": 0.056, "asymmetry": 0.0, "isotope": "79Br", "quadrupole_coupling_size_MHz": 0.416, "highest_NQR_line_MHz": 0.208}}}, "structure": {"cell": {"a": 6.984, "c": 14.032}, "sites": [["Ba", "4c", 0, 0.5, 0], ["Ba", "4e", 0, 0, 0.2445], ["Bi", "2a", 0, 0, 0], ["Te", "4d", 0, 0.5, 0.25], ["Br", "2b", 0, 0, 0.5]], "relaxed_in": "r²SCAN+rVV10", "starting_structure": "a calculated one from the Alexandria database"}, "ground_state": {"method": "r²SCAN+rVV10", "program": "dft", "energy_above_hull_meV_per_atom": 20, "magnetic_order": "none"}, "notes_on_the_results": {"notes": ["By Löwdin's projections, Bi's p orbital along the axis of Vzz holds 1.35 electrons, and the two across it 1.34 each on average. These counts move charge from anions to cations, so they compare only between sites with like neighbours, and to about 0.03 electron. In our tests an imbalance of under 0.2 electron followed the gradient poorly."]}, "run_times": {"this_property": ["r²SCAN+rVV10 single point with electric field gradients (8 atoms, 147 k-points, 800 eV cutoff): 2.2 min on 4 vCPUs (Intel Xeon).", "r²SCAN+rVV10 single point (8 atoms, 147 k-points): 36 s on 4 vCPUs (Intel Xeon).", "Together these used 11 vCPU-minutes."]}}